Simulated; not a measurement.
{"property": "energy of a planar fault", "host": "BeO", "host_structure": "wurtzite", "fault": "inversion domain boundary of the type IDB* on (1 0 -1 0)", "condition": "−2% of biaxial strain", "series": ["The inversion domain boundary of the type IDB* on (1 0 -1 0) in wurtzite BeO, by biaxial strain"], "definition": "The energy is the excess over the perfect crystal, for each unit of the fault's area. The two elements change places across the boundary, and one side is shifted by c/2, so that as built no like atoms bond. The strain lies in the fault's plane, and the crystal is free along the normal.", "method": "r²SCAN, with plane waves and PAW, in a periodic cell of 104 atoms with no vacuum, and two boundaries in its 61 Å. Its structure was searched for in the unstrained neutral crystal. The learned potential PET-MAD relaxed 4 shaken starts, and 4 in cells doubled in the plane. r²SCAN relaxed the ideal structure, the potential's lowest and a shake of the best, with the atoms and the cell's third vector free. No atom was added or removed. The best was then shaken and relaxed again with the biaxial strain, so a quite different form that this favours would be missed. The plane waves faded out smoothly about a cutoff of 540 eV, with Gaussian smearing of 0.01 eV, and energies are taken to zero width. It was relaxed on 10×6×1 k-points, and its energy is on 17×11×1. The DFT code's search for lower electronic states ran on each final structure, and included magnetic ones. HSE06, PBEsol and LDA repeated it as single points on r²SCAN's structures, at 510, 510 and 510 eV. The structures were scaled by 1.000 for PBEsol and 0.990 for LDA, which brings the pure host to that functional's own volume. HSE06 took the coarser mesh, and its energies add r²SCAN's change from that to the finer one. TASK gave band edges alone. There is no spin–orbit coupling, and no vibration or temperature. Neighbours are listed out to 2.00 Å, or to 1.22 times the nearest one's distance if that is more.", "known_errors": "Boundaries of this sort haven't been checked against measurements. Cells half as long again moved 14 faults' energies by 1.2 mJ/m² (0.5%) on average, and at most by 9 (2.5%). A search with about three times the starts changed none of 19 boundaries drawn at random. The effect of strain or of carriers hasn't been checked against measurements.", "fault_energy_mJ_per_m2": {"r2SCAN": 289, "HSE06": 272, "PBEsol": 293, "LDA": 324}, "agreement": "The methods agree on the sign. They span 52, or 18% of their mean size.", "band_edges": {"about": "These are one-electron levels of the repeated cell, with no exciton. Each shift is from the perfect crystal's edge, aligned by the atoms' potentials midway between faults, and a narrowing over the gap means that the bands overlap. r²SCAN looked for the edges at the crystal's valleys and along lines of the plane's zone, and the other functionals took its best k-points, which are in the cell's first two reciprocal vectors. A share is a level's within 4 Å of a fault's middle, where 31% of the atoms lie. A level that the fault binds weakly or repels depends on the faults' spacing. A shift away from the gap comes from the repetition, and a lone fault has none. Against 12 measured falls of an exciton's energy at stacking faults, HSE06's narrowing had a median error of 23% (0.03 eV). It was within 15% for six of seven faults in 4H-SiC and 78% too large for the (4,1) fault, and 31 to 52% too small in GaN, ZnO and GaAs. Other boundaries' levels weren't checked. Cells half as long again moved five narrowings by 0.02 eV (14%) on average, and more than doubled 3C-SiC's, which is polar.", "HSE06": {"perfect_gap_eV": 9.854, "narrowing_eV": 0.05, "last_filled_level": {"shift_eV": 0.035, "share_near_a_fault": 0.7, "k_in_the_plane": [0.0, 0.0]}, "first_empty_level": {"shift_eV": -0.015, "share_near_a_fault": 0.37, "k_in_the_plane": [0.0, 0.0]}}, "r2SCAN": {"perfect_gap_eV": 8.835, "narrowing_eV": 0.054, "last_filled_level": {"shift_eV": 0.038, "share_near_a_fault": 0.74, "k_in_the_plane": [0.0, 0.0]}, "first_empty_level": {"shift_eV": -0.016, "share_near_a_fault": 0.38, "k_in_the_plane": [0.0, 0.0]}}, "TASK": {"perfect_gap_eV": 10.195, "narrowing_eV": 0.043, "last_filled_level": {"shift_eV": 0.035, "share_near_a_fault": 0.72, "k_in_the_plane": [0.0, 0.0]}, "first_empty_level": {"shift_eV": -0.008, "share_near_a_fault": 0.34, "k_in_the_plane": [0.0, 0.0]}}, "agreement_on_the_narrowing": "The methods agree on the sign. They span 0.011, or 22% of their mean size."}, "at_the_fault_r2SCAN": {"energy_for_each_cell_of_the_plane_meV": 203.5, "area_of_that_cell_ang2": 11.3, "on_the_coarser_mesh_mJ_per_m2": 289, "expansion_along_the_normal_ang": 0.028, "nearest_inequivalent_atoms": [{"element": "O", "height_ang": -5.49, "neighbours_ang": "3 Be at 1.625, 1 Be at 1.641", "bader_charge_e": -1.76}, {"element": "O", "height_ang": -3.95, "neighbours_ang": "3 Be at 1.624, 1 Be at 1.640", "bader_charge_e": -1.76}, {"element": "Be", "height_ang": -3.94, "neighbours_ang": "3 O at 1.625, 1 O at 1.641", "bader_charge_e": 1.76}, {"element": "Be", "height_ang": -3.15, "neighbours_ang": "3 O at 1.623, 1 O at 1.647", "bader_charge_e": 1.76}, {"element": "O", "height_ang": -3.14, "neighbours_ang": "3 Be at 1.623, 1 Be at 1.650", "bader_charge_e": -1.75}, {"element": "O", "height_ang": -1.59, "neighbours_ang": "2 Be at 1.609, 1 Be at 1.619, 1 Be at 1.647", "bader_charge_e": -1.76}, {"element": "Be", "height_ang": -1.57, "neighbours_ang": "2 O at 1.610, 1 O at 1.619, 1 O at 1.650", "bader_charge_e": 1.76}, {"element": "Be", "height_ang": -0.83, "neighbours_ang": "2 O at 1.609, 2 O at 1.641", "bader_charge_e": 1.76}, {"element": "O", "height_ang": -0.8, "neighbours_ang": "2 Be at 1.610, 2 Be at 1.641", "bader_charge_e": -1.75}]}, "perfect_crystal_r2SCAN": {"space_group": "P6_3mc (186)", "unstrained_cell_to_which_the_indices_refer": {"a_ang": 2.691, "b_ang": 2.691, "c_ang": 4.371, "alpha": 90.0, "beta": 90.0, "gamma": 120.0}, "bulk_modulus_at_fixed_shape_and_sites_GPa": 225, "unstrained_gap_eV": 8.56, "stress_xx_yy_zz_GPa_tension_positive": [-10.5, -11.5, 0.0], "atoms": [{"element": "O", "neighbours_ang": "3 Be at 1.625, 1 Be at 1.639", "bader_charge_e": -1.76}, {"element": "Be", "neighbours_ang": "3 O at 1.625, 1 O at 1.639", "bader_charge_e": 1.76}]}, "structure_r2SCAN": {"space_group": "Pnnm (58)", "cell_ang": [[2.637, 0.0, 0.0], [0.0, 4.283, 0.0], [0.0, 0.0, 61.228]], "atoms_ang": ["Be -0.001 -0.084 0.755", "O -0.001 2.574 0.745", "Be 1.317 2.058 1.542", "O 1.317 0.433 1.552", "Be 1.317 -0.084 3.108", "O 1.317 2.575 3.098", "Be -0.001 2.058 3.895", "O -0.001 0.433 3.905", "Be -0.001 -0.084 5.460", "O -0.001 2.574 5.450", "Be 1.317 2.058 6.247", "O 1.317 0.433 6.257", "Be 1.317 -0.084 7.813", "O 1.317 2.574 7.803", "Be -0.001 2.057 8.599", "O -0.001 0.433 8.610", "Be -0.001 -0.083 10.168", "O -0.001 2.574 10.156", "Be 1.317 2.055 10.948", "O 1.317 0.433 10.963", "Be 1.317 -0.085 12.530", "O 1.317 2.580 12.509", "Be -0.001 2.072 13.278", "O -0.001 0.428 13.298", "O -0.001 2.242 14.908", "Be -0.001 0.598 14.928", "O 1.317 0.090 15.696", "Be 1.317 2.755 15.676", "O 1.317 2.237 17.243", "Be 1.317 0.615 17.257", "O -0.001 0.095 18.049", "Be -0.001 2.753 18.038", "O -0.001 2.237 19.595", "Be -0.001 0.613 19.606", "O 1.317 0.095 20.402", "Be 1.317 2.754 20.392", "O 1.317 2.237 21.948", "Be 1.317 0.612 21.958", "O -0.001 0.095 22.755", "Be -0.001 2.754 22.745", "O -0.001 2.237 24.301", "Be -0.001 0.612 24.311", "O 1.317 0.095 25.108", "Be 1.317 2.754 25.098", "O 1.317 2.237 26.653", "Be 1.317 0.612 26.663", "O -0.001 0.095 27.460", "Be -0.001 2.754 27.451", "O -0.001 2.237 29.006", "Be -0.001 0.612 29.016", "O 1.317 0.095 29.813", "Be 1.317 2.754 29.803", "O 1.317 2.237 31.359", "Be 1.317 0.612 31.369", "O -0.001 0.095 32.166", "Be -0.001 2.754 32.156", "O -0.001 2.237 33.712", "Be -0.001 0.612 33.722", "O 1.317 0.095 34.519", "Be 1.317 2.754 34.509", "O 1.317 2.237 36.065", "Be 1.317 0.612 36.074", "O -0.001 0.095 36.871", "Be -0.001 2.754 36.862", "O -0.001 2.237 38.417", "Be -0.001 0.612 38.427", "O 1.317 0.095 39.224", "Be 1.317 2.754 39.214", "O 1.317 2.237 40.770", "Be 1.317 0.611 40.782", "O -0.001 0.095 41.577", "Be -0.001 2.756 41.562", "O -0.001 2.232 43.123", "Be -0.001 0.613 43.144", "O 1.317 0.100 43.912", "Be 1.317 2.740 43.892", "Be 1.317 -0.070 45.542", "O 1.317 2.570 45.522", "Be -0.001 2.057 46.290", "O -0.001 0.438 46.310", "Be -0.001 -0.086 47.871", "O -0.001 2.575 47.857", "Be 1.317 2.059 48.652", "O 1.317 0.433 48.663", "Be 1.317 -0.084 50.220", "O 1.317 2.574 50.209", "Be -0.001 2.058 51.006", "O -0.001 0.433 51.016", "Be -0.001 -0.084 52.572", "O -0.001 2.575 52.562", "Be 1.317 2.058 53.359", "O 1.317 0.433 53.369", "Be 1.317 -0.084 54.925", "O 1.317 2.575 54.915", "Be -0.001 2.058 55.712", "O -0.001 0.433 55.722", "Be -0.001 -0.084 57.277", "O -0.001 2.574 57.268", "Be 1.317 2.058 58.065", "O 1.317 0.433 58.075", "Be 1.317 -0.084 59.630", "O 1.317 2.574 59.620", "Be -0.001 2.058 60.417", "O -0.001 0.433 60.427"]}, "run_times": ["r²SCAN relaxation of the perfect crystal, in the DFT code (4 atoms): 10 s on 8 vCPUs (AMD EPYC).", "a search of a boundary's structures on the learned potential PET-MAD (104 atoms): 122 s on 16 vCPUs (AMD EPYC).", "r²SCAN relaxation of a fault, with single points of it and of the perfect crystal, in the DFT code (104 atoms): 1,794 s on 16 vCPUs (Intel Xeon).", "r²SCAN relaxation of a fault under its strain or carriers, with single points of it and of the perfect crystal, in the DFT code (104 atoms): 3,559 s on 16 vCPUs (Intel Xeon).", "HSE06 single points on r²SCAN's structures, in the DFT code (104 atoms): 434 s on 32 vCPUs (AMD EPYC).", "PBEsol search for the perfect crystal's volume, in the DFT code (4 atoms): 4 s on 8 vCPUs (AMD EPYC).", "PBEsol single points on r²SCAN's structures, in the DFT code, 2 runs (104 atoms): 142 to 170 s each on 16 vCPUs (Intel Xeon).", "LDA search for the perfect crystal's volume, in the DFT code (4 atoms): 4 s on 8 vCPUs (AMD EPYC).", "LDA single points on r²SCAN's structures, in the DFT code, 2 runs (104 atoms): 71 to 173 s each on 16 vCPUs (AMD EPYC, Intel Xeon).", "TASK single points on r²SCAN's structures, in the DFT code, 2 runs (104 atoms): 71 to 171 s each on 16 vCPUs (AMD EPYC, Intel Xeon)."]}